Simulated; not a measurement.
{"formula": "MgCu3Zn3", "space_group": "P6_3/m", "property": "plasma frequency and Fermi velocity", "method": {"name": "r²SCAN", "program": "The DFT code and BoltzTraP2 26.3.1", "known_error": "In our tests on 28 metals, its plasma frequencies missed the measured ones by 13% in the median and were mostly too high, most of all in the magnets Fe and FeSn, at 1.7 and 2.6 times the measured."}, "notes": ["BoltzTraP2 interpolated the bands from 2508 irreducible k-points. The sums over the Fermi surface are at 300 K, without spin–orbit coupling. The plasma frequency is Drude's, unscreened. All electrons are taken to have one mean free path λ, which isn't calculated. Correlations that make electrons heavier are left out."], "structure": {"cell": {"a": 7.087, "c": 4.284}, "sites": [["Mg", "2c", "1/3", "2/3", 0.25], ["Cu", "6h", 0.4694, 0.0897, 0.25], ["Zn", "6h", 0.0236, 0.7887, 0.25]], "relaxed_in": "r²SCAN", "starting_structure": "a calculated one from the Alexandria database"}, "values": {"plasma_frequency_eV": 7.1, "rms_fermi_velocity_1e5_m_per_s": 9.94, "resistivity_times_mean_free_path_1e-16_ohm_m2": 10.1, "lowest_plasma_frequency_eV": 6.51, "highest_plasma_frequency_eV": 8.14, "resistivity_times_mean_free_path_along_best_axis_1e-16_ohm_m2": 8.26, "resistivity_times_mean_free_path_along_worst_axis_1e-16_ohm_m2": 11.4}, "ground_state": {"method": "r²SCAN", "program": "dft", "energy_above_hull_meV_per_atom": 66, "magnetic_order": "none"}, "notes_on_the_results": {"notes": ["The plasma frequency is 6.51 eV in the ab plane and 8.14 along c, with a root mean square of 7.10. On their own k-mesh, these sums have 0.26 states per eV and atom at the Fermi level.", "The resistivity times λ is 11.4 × 10⁻¹⁶ Ω m² in the ab plane and 8.26 along c, with a harmonic mean of 10.1."]}, "run_times": {"this_property": ["r²SCAN single point with band energies, 11 runs (14 atoms, 324 k-points): from 7 s (bands at 54 k-points) to 61 s (bands at 836 k-points) on 16 vCPUs, summing to 4.8 min.", "BoltzTraP2, band interpolation and Boltzmann transport, 5 runs (14 atoms, 8 bands): from 12 s (54 irreducible k-points) to 48 s (2,508 irreducible k-points) on 4 vCPUs (Intel Xeon), summing to 1.9 min.", "Together these used 84 vCPU-minutes."]}}